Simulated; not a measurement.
{"formula": "YBiO4", "space_group": "P2/c", "property": "refractive index and optical absorption", "method": {"name": "r²SCAN by independent particles, moved to HSE06's gap, without excitons, local fields, phonons or spin–orbit coupling", "program": "dft", "known_error": "In our tests on 54 crystals with direct gaps over 1.2 eV, it missed the refractive index measured below the gap by 3% on average, while Abbe numbers were about a quarter too high, and absorption near the edge was often only half the measured."}, "notes": ["If p, d or f levels of Bi form a band edge, spin–orbit coupling mixes them, which can brighten a weak or forbidden transition, though not one that parity forbids, and can shrink the spread between polarisations.", "The onsets share the error of HSE06's gap. In our tests on 150 semiconductors to which it gave 1 to 4 eV, HSE06 missed the measured gap by 0.3 eV on average, and was up to about 1 eV too narrow in ionic ones.", "The remaining notes are on the crystal's structure and ground state.", "The gap in r²SCAN is typically 20 to 30% too narrow, by our tests."], "values": {"refractive_index_at_long_wavelengths": 2.25, "electronic_permittivity": 5.07, "refractive_index_at_589_nm": 2.44, "refractive_index_at_589_nm_by_polarisation": {"along b": 2.39, "along c": 2.41, "perpendicular to the bc plane": 2.53}, "birefringence_at_long_wavelengths": 0.115, "birefringence_at_589_nm": 0.136, "abbe_number": null, "onset_of_direct_absorption_at_1_per_μm_eV": 2.27, "onset_above_band_gap_eV": 0.11, "onset_of_direct_absorption_at_10_per_μm_eV": 2.96, "direct_absorption_at_589_nm_per_μm": 0, "efficiency_of_an_ideal_solar_cell_0.5_μm_thick_by_direct_absorption_percent": 15.6}, "structure": {"cell": {"a": 5.251, "b": 5.509, "c": 5.469, "beta": 94.42}, "sites": [["Y", "2e", 0, 0.234, 0.25], ["Bi", "2f", 0.5, 0.7144, 0.25], ["O", "4g", 0.2441, 0.0594, 0.5711], ["O", "4g", 0.253, 0.4507, 0.9782]], "relaxed_in": "r²SCAN", "starting_structure": "a calculated one, made by putting other elements into a structure from the Materials Project or the Crystallography Open Database and relaxing it with the learned potential PET-OMat"}, "ground_state": {"method": "r²SCAN", "program": "dft", "energy_above_hull_meV_per_atom": 0, "magnetic_order": "none"}, "notes_on_the_results": {"notes": ["Every transition is moved up by 0.98 eV, which makes the least direct gap 2.22 eV, as in HSE06. The band gap in HSE06 is 2.16 eV, and without phonons nothing is absorbed between the two.", "The transition across r²SCAN's least direct gap, at Γ, is weak: its Kane energy 2|p|²/m is 0.59 eV, as a mean over polarisations. The first transition at that point whose mean Kane energy is 1 eV or more lies 0.47 eV higher.", "Some polarisation reaches 1 per μm at 2.22 eV, and at 2.61 eV all of them do, a spread of 0.39 eV.", "Up to 9 eV, the mean ε₂, smoothed, has peaks of 4.6 at 4.5 eV and 3.2 at 7.2 eV.", "The mean index rises by 0.2035 from 656 to 486 nm, for an Abbe number of 7.1, which doesn't count, since the crystal absorbs at or near those wavelengths.", "Sunlight (AM1.5G) offers 11.3 mA/cm² above the band gap of 2.16 eV, of which a film 500 nm thick on a mirror, with no reflection at its front, absorbs 9.1. With only the radiative loss of a perfect absorber with that gap, a film's efficiency would be 15.6%."]}, "run_times": {"this_property": ["HSE06 single point with band energies (12 atoms, 90 k-points, bands at 1 k-point): 37 s on 16 vCPUs (AMD EPYC).", "r²SCAN single point with independent-particle optics, 2 runs (12 atoms, 108 k-points): 9 s (1 k-point for the optics, 26 empty bands) and 7.3 min (46 empty bands) on 4 vCPUs (AMD EPYC).", "Together these used 40 vCPU-minutes."]}}